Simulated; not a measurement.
{"formula": "Pb2O(SeO4)", "space_group": "C2/m", "property": "Bader charges", "method": {"name": "r²SCAN, with Bader's analysis of the density", "program": "our DFT code", "known_error": "In our tests on over 100 crystals, our DFT code's and VASP's mean charges of an element differed by 0.01 e in the median, and by about 0.3 e at most, in perchlorates, where our DFT code's match a calculation with all the electrons."}, "notes": ["Sites are numbered by element in the order of the structure's list, and are given only where an element's atoms differ by 0.05 e or more.", "A Bader charge is not an oxidation state: in a salt it's usually smaller, and in an alloy it also counts how the atoms share the space.", "Our own script averages the atoms' charges, and gives any maximum of the density on a bond between two like atoms of a non-metal or metalloid to those atoms.", "The values leave out spin–orbit coupling.", "The remaining notes are on the crystal's structure and ground state.", "The gap in r²SCAN is typically 20 to 30% too narrow, by our tests."], "values": {"mean_charges_e": {"Pb": 1.45, "Se": 2.94, "O": -1.17}, "charges_of_unlike_sites_e": {"O1": -1.23, "O2": -1.17, "O3": -1.14, "O4": -1.15}, "mean_basin_volumes_Å3": {"Pb": 22.9, "Se": 8.4, "O": 15.7}}, "structure": {"cell": {"a": 14.093, "b": 5.75, "c": 7.21, "beta": 114.62}, "sites": [["Pb", "4i", 0.0186, 0, 0.2633], ["Pb", "4i", 0.3579, 0, 0.8894], ["Se", "4i", 0.3325, 0, 0.3405], ["O", "4g", 0, 0.2465, 0], ["O", "4i", 0.2091, 0, 0.3058], ["O", "4i", 0.4092, 0, 0.5871], ["O", "8j", 0.1458, 0.2686, 0.7718]], "relaxed_in": "r²SCAN", "starting_structure": "a calculated one from the Open Quantum Materials Database"}, "ground_state": {"method": "r²SCAN", "program": "our DFT code", "energy_above_hull_meV_per_atom": 0, "magnetic_order": "none"}, "run_times": {"this_property": ["Our DFT code, r²SCAN single point with Bader charges (16 atoms, 147 k-points): 9 s on 16 vCPUs (AMD EPYC)."]}}